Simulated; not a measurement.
{"formula": "Ir", "space_group": "Fm-3m", "property": "relaxed structure and ground state", "method": {"name": "rVV10", "program": "VASP 6.6.1", "in_general": "The crystal is relaxed with density functional theory in VASP, a plane-wave PAW code, using rVV10, a nonlocal van der Waals functional, with spin. DFT starts from a learned potential's guess (PET-MAD or PET-OMat) where that lies near the starting structure, and from the starting structure too where the guess goes far. A few collinear magnetic orders are tried wherever a moment survives, and the relaxation keeps the starting symmetry unless such an order lowers it. All this is at 0 K, for perfectly ordered crystals, without zero-point energy, spin–orbit coupling or a Hubbard U. VASP gives the energies, forces and stresses, and our own optimiser moves the atoms and the cell, with the stress corrected for the finite cutoff."}, "structure": {"cell": {"a": 3.914}, "sites": [["Ir", "4a", 0, 0, 0]], "relaxed_in": "rVV10", "starting_structure": "a measured one from the Crystallography Open Database", "before_relaxation": {"space_group": "Fm-3m", "cell": {"a": 3.839}, "sites": [["Ir", "4a", 0, 0, 0]]}}, "values": {"volume_Å3_per_atom": 14.99, "density_g_per_cm3": 21.29, "formation_energy_eV_per_atom": 0.0, "band_gap_eV": 0.0, "magnetic_order": "none"}, "measured": ["Measured at an unlisted temperature: a = 3.839 Å (Wyckoff, Crystal Structures, volume 1, 1963; COD 9008470). The relaxed volume is 6.0% larger."], "notes_on_the_results": {"notes": ["Relaxed Ir: space group Fm-3m, 1 atom in the primitive cell, 14.99 Å³ per atom, 21.29 g/cm³", "Neighbours: Ir has 12 Ir at 2.77 Å [cuboctahedron].", "Formation energy: 0.000 eV per atom, from fcc Ir (space group Fm-3m).", "Magnetism: no moments. No lower state came from starting with parallel or opposed spins.", "Band gap (rVV10): none, so it is a metal. The density of states at the Fermi level, averaged over about 0.1 eV, is 1.02 per eV per atom."]}, "run_times": {"this_calculation": ["VASP, rVV10 single point, 5 runs (light settings): from 9 s (1 atom, 14×14×14 k-mesh) to 44 s (2 atoms, 1,372 k-points, spin-polarised) on 16 vCPUs, summing to 1.9 min.", "The learned potential PET-OMat, finite-difference Hessian to precondition DFT's relaxation, 2 runs (1 atom): 8 to 9 s each on 4 vCPUs (AMD EPYC).", "VASP, rVV10 relaxation, 2 runs (1 atom, 3 steps): 32 s (15×15×15 k-mesh) and 36 s (19×19×19 k-mesh) on 16 vCPUs (AMD EPYC).", "VASP, rVV10 single point with band energies (1 atom, 14×14×14 k-mesh, bands at 232 k-points): 18 s on 16 vCPUs (AMD EPYC).", "Together these used 54 vCPU-minutes."]}}